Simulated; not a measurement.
{"formula": "ZnTe", "space_group": "F-43m", "property": "a dopant's or impurity's charge states, levels and formation energy", "of": {"defect": "Br on Te's site"}, "series": ["Guests on Te's site in ZnTe (F-43m)", "Br on Te's site in different crystals"], "results": {"r²SCAN+rVV10": {"method": {"name": "r²SCAN+rVV10 supercell at one k-point, searched from several starting structures in PBEsol, corrected for its size, and set against HSE06's band edges, with the energies of the states that are stable or nearly so from a larger supercell of 128 atoms", "program": "VASP 6.6.1 for the supercells and the alignment of the band edges, and our DFT code for the host's permittivities, gap in HSE06 and competing phases, with our own scripts for the search, the relaxations and the size correction", "known_error": "As it's run here, 16 levels of single donors were 0.12 eV from measured ones on average, or 39% of their mean depth. It gave no value for 4 more, which may be the harder ones. The tests of the method as it's run here weren't blind: the calculation, and our rules for which values count, were refined after results on those cases had been seen, though nothing was fitted to them. With earlier builds and no larger supercell, a blind test missed our pass mark on 20 donors, whose depths were 0.15 eV from measured ones on average (75% of the mean depth). Formation energies were checked only for 8 interstitial 3d metals in Si, and were 0.43 eV (16%) from measured ones on average, and mostly too low.", "formation_energies": "They are VASP's, all lowered by 0.02 eV, which is our DFT code's difference from it on single points at a charge of +1, each with its own elements. That is because VASP's PAW files here are lighter."}, "values": {"host_band_gap_in_HSE06_eV": 2.32, "stable_charges": [1, -1], "further_charges_may_be_stable": true, "transition_levels": [{"charges": "+1/-1", "above_valence_band_eV": null, "below_conduction_band_eV": null}], "formation_energy_with_fermi_level_at_valence_band_top_eV": {"+1": -0.34, "0": 1.95, "-1": 3.37}, "formation_energy_with_fermi_level_in_mid_gap_eV": 0.82, "growth_for_these_energies": {"favours_the_defect": "most", "chemical_potentials_from_elements_at_0_K_eV": {"Br": -1.52, "Te": -1.07}, "in_equilibrium_with": ["elemental Zn", "solid ZnBr₂ from the Materials Project"]}}, "bader_charges": {"method": "Bader's partition of r²SCAN+rVV10's density in our DFT code, on VASP's structures and spins, in units of e. They are usually much smaller than formal charges.", "by_the_cell's_charge": {"+1": {"guest": -0.6, "atom_that_it_replaces": -0.6, "nearest_neighbours": [{"element": "Zn", "count": 4, "mean_charge": 0.67, "in_the_perfect_crystal": 0.6}]}, "−1": {"guest": -0.61, "atom_that_it_replaces": -0.6, "nearest_neighbours": [{"element": "Zn", "count": 3, "mean_charge": 0.56, "in_the_perfect_crystal": 0.6}]}}}, "second_code": {"method": "Our DFT code repeated the stable states in r²SCAN+rVV10 as single points on VASP's structures and spins, with its own PAW files and its own energies of the elements. It then searched each for a lower electronic state, with the spin free and the atoms held. The structures, the band edges, any change in a larger supercell and any hydrogen-like estimate are taken from the first calculation, so those aren't checked.", "formation_energy_from_the_elements_in_mid_gap": {"VASP_eV": 0.39, "dft_eV": 0.37, "difference_as_percent": -5.1}, "search_by_charge": {"+1": "It found no state more than 0.05 eV lower.", "−1": "It found no state more than 0.05 eV lower."}}}, "HSE06": {"method": {"name": "HSE06 supercell at one k-point, with the atoms relaxed from where r²SCAN+rVV10 left them after a search in PBEsol, and corrected for its size, with r²SCAN+rVV10's changes of energy in a larger supercell of 128 atoms", "program": "Our DFT code, after the semilocal runs in VASP 6.6.1, with our own scripts for the search, the relaxations and the size correction", "known_error": "As it's run here, 19 levels of single donors were 0.10 eV from measured ones on average, or 32% of their mean depth. It gave no value for 1 more, which may be the harder ones. The tests of the method as it's run here weren't blind: the calculation, and our rules for which values count, were refined after results on those cases had been seen, though nothing was fitted to them. With an earlier build of VASP, no larger supercell and the atoms held, a blind test missed our pass mark on 20 donors, whose depths were 0.13 eV from measured ones on average (59% of the mean depth)."}, "values": {"host_band_gap_eV": 2.32, "stable_charges": null, "transition_levels": [{"charges": "+1/-1", "above_valence_band_eV": null, "below_conduction_band_eV": null}]}}, "DD-RSH-CAM": {"method": {"name": "DD-RSH-CAM supercell at one k-point, with the atoms relaxed from where r²SCAN+rVV10 left them after a search in PBEsol, and corrected for its size, with r²SCAN+rVV10's changes of energy in a larger supercell of 128 atoms", "program": "Our DFT code, after the semilocal runs in VASP 6.6.1, with our own scripts for the search, the relaxations and the size correction", "known_error": "As it's run here, 20 levels of single donors were 0.15 eV from measured ones on average, or 50% of their mean depth, and mostly too deep. The tests of the method as it's run here weren't blind: the calculation, and our rules for which values count, were refined after results on those cases had been seen, though nothing was fitted to them. With an earlier build of VASP, no larger supercell and the atoms held, a blind test missed our pass mark on 17 donors, whose depths were 0.19 eV from measured ones on average (79% of the mean depth)."}, "values": {"host_band_gap_eV": 2.81, "stable_charges": [1, -1], "transition_levels": [{"charges": "+1/-1", "above_valence_band_eV": 2.19, "below_conduction_band_eV": 0.61}]}}}, "formation_energy_from_the_elements_in_mid_gap": {"about": "The guest comes from its element at 0 K, and any atom that it replaces returns to its own, so no compound limits their chemical potentials. The Fermi level is in the middle of HSE06's gap, and each method has its own lowest charge there. The elements have r²SCAN's structures and magnetic orders in each method, but for weak moments and moves worth under 0.05 eV, and any change that r²SCAN found in a larger supercell is added in each. Unless it's noted otherwise, the r²SCAN and rev-vdW-DF2 values are VASP's, shifted by our DFT code's difference from it on single points in r²SCAN. The HSE06 value comes from the same code and supercells as its levels, with no dispersion forces. The rev-vdW-DF2 value comes from single points in VASP on r²SCAN's structures and spins, at each charge within 0.5 eV of the lowest in r²SCAN. HSE06's and rev-vdW-DF2's formation energies haven't been checked against measurements.", "r²SCAN+rVV10": {"program": "VASP, shifted towards our DFT code", "charge": 1, "energy_eV": 0.37}, "HSE06": {"program": "our DFT code", "charge": 1, "energy_eV": 0.33, "by_charge_with_fermi_level_at_valence_band_top_eV": {"+1": -0.84}}, "rev-vdW-DF2": {"program": "VASP, shifted towards our DFT code", "charge": 1, "energy_eV": 0.3}, "agreement": {"on_the_sign": "they agree", "spread_eV": 0.07, "spread_as_percent_of_the_mean_size": 21}}, "explaining_quantities": {"about": "These are for the first supercell, and the charges that came out stable, except those whose energy is only an estimate. Each functional relaxes from the last one's structure, and stops once it's predicted to gain under 8 meV more (16 in r²SCAN, after its first step), so distances may be a few hundredths of an Å off its own minimum, or still the last one's. One k-point can split bonds that should be equal, by as much as 6% for a soft centre in a narrow gap, and so a splitting of that size doesn't show a real distortion. A guest's move off its site may be false too. Orbitals are Kohn–Sham ones at the supercell's one k-point, which misses the band edges, and count from that functional's own valence-band top with no correction for the cell's charge, so they aren't transition levels. The nearest atoms needn't all be bonded.", "host_band_edges_on_r²SCAN+rVV10's_structure_with_the_mean_potentials_aligned": {"r²SCAN+rVV10": {"valence_band_top_eV": 0.0, "conduction_band_bottom_eV": 1.84}, "HSE06": {"valence_band_top_eV": -0.28, "conduction_band_bottom_eV": 2.05}}, "host_static_permittivity_in_r²SCAN_principal_values": [10.3, 10.3, 10.3], "r²SCAN+rVV10": {"moments_and_shares": "within VASP's atomic spheres", "nearest_atoms_of_the_replaced_atom_Å": {"Zn": [2.63, 2.63, 2.64, 2.64]}, "by_charge": {"+1": {"no_atom_moved_in_this_functional": true, "nearest_atoms_Å": {"Zn": [2.7, 2.75, 2.81, 2.87]}, "guest_off_its_site_Å": 0.04, "largest_move_of_a_host_atom_Å": 0.2, "the_cell's_moment_μB": 0, "highest_filled_orbital": {"eV": -0.17, "percent_on_the_guest": 1}, "lowest_empty_orbital": {"eV": 2.19, "percent_on_the_guest": 8}}, "-1": {"nearest_atoms_Å": {"Zn": [2.51, 2.53, 2.76, 3.29]}, "guest_off_its_site_Å": 0.78, "largest_move_of_a_host_atom_Å": 1.45, "the_cell's_moment_μB": 0, "highest_filled_orbital": {"eV": 0.65, "percent_on_the_guest": 8}, "lowest_empty_orbital": {"eV": 2.52, "percent_on_the_guest": 3}}}}, "HSE06": {"moments_and_shares": "Hirshfeld's and Voronoi's, in our DFT code", "nearest_atoms_of_the_replaced_atom_Å": {"Zn": [2.63, 2.63, 2.64, 2.64]}, "by_charge": {"+1": {"is_settled": false, "no_atom_moved_in_this_functional": true, "nearest_atoms_Å": {"Zn": [2.7, 2.75, 2.81, 2.87]}, "guest_off_its_site_Å": 0.04, "largest_move_of_a_host_atom_Å": 0.2, "the_cell's_moment_μB": 0, "highest_filled_orbital": {"eV": -0.21, "percent_on_the_guest": 0}, "lowest_empty_orbital": {"eV": 2.73, "percent_on_the_guest": 10}}, "-1": {"is_settled": false, "nearest_atoms_Å": {"Zn": [2.51, 2.52, 2.77, 3.3]}, "guest_off_its_site_Å": 0.79, "largest_move_of_a_host_atom_Å": 1.46, "the_cell's_moment_μB": 0, "highest_filled_orbital": {"eV": 0.75, "percent_on_the_guest": 8}, "lowest_empty_orbital": {"eV": 3.05, "percent_on_the_guest": 3}}}}, "DD-RSH-CAM": {"moments_and_shares": "Hirshfeld's and Voronoi's, in our DFT code", "nearest_atoms_of_the_replaced_atom_Å": {"Zn": [2.63, 2.63, 2.64, 2.64]}, "by_charge": {"+1": {"nearest_atoms_Å": {"Zn": [2.68, 2.72, 2.78, 2.83]}, "guest_off_its_site_Å": 0.03, "largest_move_of_a_host_atom_Å": 0.17, "the_cell's_moment_μB": 0, "highest_filled_orbital": {"eV": -0.21, "percent_on_the_guest": 0}, "lowest_empty_orbital": {"eV": 3.06, "percent_on_the_guest": 10}}, "-1": {"nearest_atoms_Å": {"Zn": [2.5, 2.5, 2.75, 3.28]}, "guest_off_its_site_Å": 0.8, "largest_move_of_a_host_atom_Å": 1.44, "the_cell's_moment_μB": 0, "highest_filled_orbital": {"eV": 0.96, "percent_on_the_guest": 8}, "lowest_empty_orbital": {"eV": 3.41, "percent_on_the_guest": 3}}}}}, "structure": {"host": {"relaxed_in": "r²SCAN+rVV10", "relaxed_by": "our DFT code", "cell": {"a": 6.081}, "sites": [["Zn", "4a", 0, 0, 0], ["Te", "4c", 0.25, 0.25, 0.25]], "starting_structure": "a measured one from the Crystallography Open Database"}, "defect_in_r²SCAN+rVV10": {"supercell_vectors_Å": [[9.122, 0.0, -9.122], [0.0, 9.122, -9.122], [9.122, 9.122, 0.0]], "the_16_nearest_atoms_from_the_guest_by_charge_Å": {"+1": [["Zn", -1.58, -1.54, -1.57], ["Zn", 1.6, -1.55, 1.61], ["Zn", 1.61, 1.65, -1.6], ["Zn", -1.63, 1.68, 1.65], ["Te", 0.02, -3.0, -3.02], ["Te", -3.04, -3.0, 0.03], ["Te", 3.04, -3.0, -0.01], ["Te", -0.02, -3.0, 3.05], ["Te", 3.04, 0.02, -3.03], ["Te", -3.04, 0.06, -3.03], ["Te", 3.04, 0.06, 3.06], ["Te", -3.05, 0.02, 3.06], ["Te", -0.03, 3.08, -3.03], ["Te", 3.05, 3.08, 0.04], ["Te", -3.05, 3.08, -0.02], ["Te", 0.03, 3.09, 3.07]], "-1": [["Zn", 1.06, -1.31, 1.86], ["Zn", 1.12, 1.86, -1.3], ["Zn", -2.73, -0.32, -0.21], ["Zn", -2.64, 1.35, 1.43], ["Te", 2.41, 0.19, -2.78], ["Te", 2.38, -2.86, 0.25], ["Te", -0.85, -2.77, -2.72], ["Te", 2.46, 3.33, 0.34], ["Te", 2.44, 0.27, 3.38], ["Zn", 3.92, -1.28, -1.19], ["Te", -0.62, 3.3, -2.68], ["Te", -0.66, -2.69, 3.33], ["Te", -0.86, 3.02, 3.07], ["Zn", 0.76, -1.35, -4.18], ["Zn", 0.76, -4.24, -1.34], ["Te", -3.66, 0.26, -2.68]]}}}, "notes": {"on all the methods": ["Charges from +1 to −1 were calculated, in a supercell of 54 atoms whose images lie 12.9 Å apart. There, at one mean-value k-point, away from Γ, VASP relaxed 43 defect structures with PBEsol, and then, with r²SCAN+rVV10, the best at each charge that the defect held. A relaxation stops, often at its first step in the second functional, once it is predicted to gain under 4 meV more in the first or 8 meV in the second (16 after its first step), and that gain is counted. One that runs out of steps may have up to 50 meV left. The size correction (after Kumagai and Oba) uses a static permittivity of 10.3. Of the structures in PBEsol, 28 began from random distortions, at charges of +1, 0 and −1. Where PBEsol left other forms near the best there, the lowest few were relaxed in r²SCAN+rVV10 too. Last, four in PBEsol began from the best structure of a nearby charge. That stage found no clearly lower state that is counted. Since the first supercell's size can decide between close structures, one more of them, at a charge of −1, was relaxed in r²SCAN+rVV10 in a larger one too. No clearly lower state came of that.", "At a charge of −1 the extra electrons spread widely from each of the search's usual starting structures that settled in PBEsol, whose conduction band lies too low. So four distorted starting structures were relaxed again at a k-point where that band lies 0.42 eV higher. The lowest structure that kept those electrons localised was relaxed in r²SCAN+rVV10 at the usual k-point, and kept them there too.", "Only the nearest neighbours are listed, so longer bonds may be left out.", "Every value leaves out spin–orbit coupling, which in r²SCAN+rVV10 narrows the host's gap by 0.27 eV (15%).", "The host was relaxed with its symmetry kept. On a coarser k-mesh that both codes took, VASP's gap with the supercell's PAW files differs from our DFT code's in HSE06 by −0.140 eV (−6.0%), and in DD-RSH-CAM by −0.109 eV (−3.9%). The conduction-band bottom is set by our DFT code's gap, so depths below it from VASP's cells would change by as much against VASP's own.", "DD-RSH-CAM's share of exact exchange comes from the electronic permittivity in r²SCAN, and wasn't made self-consistent. Fitted to the screening in the random-phase approximation on r²SCAN's bands, its inverse range is 1.19 Å⁻¹.", "The search can still miss a lower structure. In 91 settled defects of a random sample, twelve further random starting structures at each charge that they held lowered the least energy at some Fermi level by over 0.1 eV in 11, in r²SCAN's first supercell. The median of those falls was 0.4 eV (17% of the gap), and the largest 1.9 eV. Counting unstable charges too, 27 of 424 states fell by over 0.1 eV. This record's values include no such further random structures.", "To scale any error here, 0.1 eV is 4.3% of this crystal's gap in HSE06. The tests and other runs of ours that the methods' notes cite mostly used earlier builds of the programs."], "on r²SCAN+rVV10": ["Aligned by the mean electrostatic potential, HSE06's valence-band top lies 0.28 eV below r²SCAN+rVV10's, and its conduction-band bottom 0.21 eV above r²SCAN+rVV10's, whose gap is 1.84 eV with the supercell's settings. Unless it is said below, a deep level stays put while those edges move, so its depth changes by that edge's shift.", "With r²SCAN+rVV10, VASP also relaxed the states that are stable or nearly so in a larger supercell, of 128 atoms whose images lie 17.2 Å apart, and corrected them likewise. That changed their energies by 0.00 eV at +1, +0.02 eV at 0 and +0.03 eV at −1. The results include those changes, while the structures and the relaxation that follows a capture are the first cell's. Any other charge takes the change of the nearest one that was repeated. Counting from the valence-band top, the first cell alone gave (+1/−1) at 1.84 eV. Not all of that is settled.", "It isn't clear whether one of its orbitals shifts with a band edge from r²SCAN to HSE06, which leaves its donor level and its acceptor level unsettled.", "At a charge of +1, it has 4 Zn at 2.70 to 2.87 Å, where Te had 4 Zn at 2.63 Å. At a charge of −1, it has 3 Zn at 2.51 to 2.76 Å, where Te had 4 Zn at 2.63 Å (of which 1 Zn is now 3.29 Å away), and lies 0.8 Å off the site, and one Zn atom has moved 1.5 Å off its site.", "The atoms then move, by 17.3 amu^½ Å in mass-weighted distance, and give 0.52 eV to phonons, so the emission peaks at 0.90 eV. Of that relaxation, 0.05 eV is the correction for the cell's size, mostly for the ions' polarisation beyond it. The motion and its forces are only those within the cell. Any error in HSE06's gap passes into these energies. So this capture's relaxation may include a step from one well to another, which one pair of parabolas doesn't describe, and no phonon energy, Huang–Rhys factor, barrier or width is given. That isn't among the levels above, since the state at a charge of 0 misses being stable by 0.43 eV where it comes nearest. In that state, with one unpaired electron and 53% of the atoms' spin on four Zn and one Br, it has 4 Zn at 2.66 to 2.71 Å, where Te had 4 Zn at 2.63 Å. In our tests of an earlier version of this method in GaN, emission peaks were 0.15 to 0.9 eV too low, or 4 to 26% of its gap.", "These further numbers aren't settled. At a charge of 0 the search for a trapped electron found one that is bound by 0.09 eV, but only 20% of it lies on its leading atom. The distortion that traps the electron costs 0.22 eV, so that its light would peak at 2.01 eV.", "These numbers aren't settled, and are only for information. Counted from the valence-band top, the runs put the level (+1/−1) at 1.85 eV.", "Br₂ is taken as no richer than at 1000 K and 1 bar, and all else is at 0 K. With the Fermi level less than 0.34 eV above the valence-band top its energy is below zero, so it would form until it had pushed the Fermi level back.", "The chemical potentials rest on energies at 0 K in r²SCAN+rVV10, by our DFT code, of the elements, the host and any competing phases, each relaxed within its symmetry and searched for lower magnetic states in small cells. Those phases were picked from lists of known and predicted crystals by earlier calculations and learned potentials' estimates, so one may have been missed. Unmeasured cells that seem to be only the host with a little of the guest weren't counted."], "on HSE06": ["Our DFT code then relaxed the perfect cell and three of the defect's structures in HSE06, on the same lattice but without dispersion forces. The perfect cell's atoms hardly moved. The valence-band top is the perfect cell's highest level, moved by HSE06's step from its k-point to the true top, and the gap of 2.3 eV is HSE06's by our DFT code.", "At each structure's end our DFT code searched for a lower electronic state, with the net spin free. The atoms were held in that search, so it can miss a state that is lower only once they have moved. For the states that count it found none more than 0.03 eV lower.", "With r²SCAN+rVV10, VASP also relaxed the states that are stable or nearly so in a larger supercell, of 128 atoms whose images lie 17.2 Å apart, and corrected them likewise. That changed their energies by 0.00 eV at +1, +0.02 eV at 0 and +0.03 eV at −1. HSE06 wasn't run in that cell, and its energies at those charges are given the same changes. Any other charge takes the change of the nearest one that was repeated.", "As the Fermi level rises through the gap, the defect's charge seems to go from +1 to −1. (+1/−1) isn't settled: at a charge of 0, the search for a trapped electron found, as its lowest, one that has at most a quarter of its orbital on any one atom, and whose depth this method can't give. Whatever that state's energy, the charges +1 and −1 cross 1.95 eV above the valence-band top and 0.37 eV below the conduction-band bottom, so the donor level is at least that deep. The charge of −1 may not be stable at all, since the state at a charge of 0 may lie lower.", "Counting from the valence-band top, the study from r²SCAN+rVV10's energies, in the same gap, has (+1/−1) at 1.85 eV. Not all of that study's levels are settled.", "At a charge of +1, it has 4 Zn at 2.70 to 2.87 Å, where Te had 4 Zn at 2.63 Å. At a charge of −1, it has 3 Zn at 2.51 to 2.77 Å, where Te had 4 Zn at 2.63 Å (of which 1 Zn is now 3.30 Å away), and lies 0.8 Å off the site, and one Zn atom has moved 1.5 Å off its site.", "The defect's own relaxation in HSE06 gained 0.00 eV at +1, 0.00 eV at 0 and 0.02 eV at −1.", "These further numbers aren't settled. By HSE06's own states, at +1, 0 and −1, (+1/0) lies 0.10 eV inside the conduction band."], "on DD-RSH-CAM": ["Our DFT code then relaxed the perfect cell and three of the defect's structures in DD-RSH-CAM, on the same lattice but without dispersion forces. The perfect cell's atoms hardly moved. The valence-band top is the perfect cell's highest level, moved by DD-RSH-CAM's step from its k-point to the true top, and the gap of 2.8 eV is DD-RSH-CAM's by our DFT code. DD-RSH-CAM's share of exact exchange falls from 100% at short range to 13% at long range, which is the inverse of the crystal's electronic permittivity, and is half way between at 0.4 Å.", "At each structure's end our DFT code searched for a lower electronic state, with the net spin free. The atoms were held in that search, so it can miss a state that is lower only once they have moved. For the states that count it found none more than 0.03 eV lower.", "With r²SCAN+rVV10, VASP also relaxed the states that are stable or nearly so in a larger supercell, of 128 atoms whose images lie 17.2 Å apart, and corrected them likewise. That changed their energies by 0.00 eV at +1, +0.02 eV at 0 and +0.03 eV at −1. DD-RSH-CAM wasn't run in that cell, and its energies at those charges are given the same changes. Any other charge takes the change of the nearest one that was repeated.", "As the Fermi level rises through the gap, the defect's charge goes from +1 to −1. (+1/−1) lies 2.19 eV above the valence-band top and 0.61 eV below the conduction-band bottom. It takes more than one electron at once (negative U), and there the charge 0 lies 0.45 eV higher.", "Counting from the valence-band top, the study from r²SCAN+rVV10's energies, in HSE06's gap of 2.3 eV, has (+1/−1) at 1.85 eV. That puts (+1/−1) 0.47 eV below HSE06's conduction-band bottom. Not all of that study's levels are settled.", "At a charge of +1, it has 4 Zn at 2.68 to 2.83 Å, where Te had 4 Zn at 2.63 Å. At a charge of −1, it has 3 Zn at 2.50 to 2.75 Å, where Te had 4 Zn at 2.63 Å (of which 1 Zn is now 3.28 Å away), and lies 0.8 Å off the site, and one Zn atom has moved 1.4 Å off its site.", "The defect's own relaxation in DD-RSH-CAM gained 0.01 eV at +1, 0.01 eV at 0 and 0.04 eV at −1.", "The following capture's numbers are only for information, and aren't settled, since one of its two states isn't counted as stable. At a charge of −1 the defect can capture a hole from the valence-band top, which frees 1.74 eV. The atoms then move, by 17.1 amu^½ Å in mass-weighted distance, and give 0.53 eV to phonons, so the emission peaks at 1.21 eV. Of that relaxation, 0.05 eV is the correction for the cell's size, mostly for the ions' polarisation beyond it. The motion and its forces are only those within the cell. Any error in DD-RSH-CAM's gap passes into these energies. So this capture's relaxation may include a step from one well to another, which one pair of parabolas doesn't describe, and no phonon energy, Huang–Rhys factor, barrier or width is given. This capture is at the level (0/−1), 1.74 eV above the valence-band top and 1.06 eV below the conduction-band bottom. That isn't among the levels above, since the state at a charge of 0 misses being stable by 0.45 eV where it comes nearest. In that state, with one unpaired electron and 42% of the atoms' spin on three Zn and one Br, it has 4 Zn at 2.63 to 2.68 Å, where Te had 4 Zn at 2.63 Å."]}, "run_times": ["HSE06 single point, with a search for lower states, in our DFT code (54 atoms): 269 s on 8 vCPUs (AMD EPYC).", "HSE06 relaxation, with a search for lower states, in our DFT code, 4 runs (54 atoms): 138 to 3,202 s each on 8 vCPUs (AMD EPYC, Intel Xeon).", "HSE06 band edges of the host in our DFT code (2 atoms): 6 s on 16 vCPUs (AMD EPYC).", "DD-RSH-CAM single point, with a search for lower states, in our DFT code, 2 runs (54 atoms): 259 to 371 s each on 8 vCPUs (AMD EPYC).", "DD-RSH-CAM relaxation, with a search for lower states, in our DFT code, 5 runs (54 atoms): 108 to 1,414 s each on 8 vCPUs (AMD EPYC, Intel Xeon).", "DD-RSH-CAM band edges of the host in our DFT code (2 atoms): 7 s on 16 vCPUs (AMD EPYC).", "HSE06 single point of a reference in our DFT code, 2 runs (3 to 4 atoms): 9 to 22 s each on 8 vCPUs (AMD EPYC).", "r²SCAN+rVV10 single point, with a search for lower states, in our DFT code, 3 runs (54 atoms): 47 to 98 s each on 8 vCPUs (AMD EPYC, Intel Xeon).", "r²SCAN+rVV10 single point of a reference in our DFT code, 2 runs (3 to 4 atoms): 4 to 9 s each on 8 vCPUs (AMD EPYC, Intel Xeon)."]}